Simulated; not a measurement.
{"formula": "InSbS", "space_group": "C2/m", "property": "vacancy", "of": {"defect": "S vacancy", "charge": 0}, "method": {"name": "r²SCAN+rVV10 supercell, relaxed in a fixed cell", "program": "dft", "known_error": "In 25 pure metals the vacancy's energy was 0.3 eV from the measured one on average and up to 1.1 eV off, and five vacancies other than O's in compounds with a gap were 0.2 to 1.1 eV too low; no alloy or metallic compound was checked, and of magnetic compounds only two oxides, whose O vacancies were 0.3 and 0.9 eV too high."}, "notes": ["It is in a supercell of 60 atoms that repeats every 12.2 Å.", "In the compound the chemical potential of S is at most its element's, and wherever it is lower, the vacancy costs less by as much.", "Only the neutral defect was calculated, though in a crystal with a gap a charged one may cost less.", "The values leave out spin–orbit coupling.", "The remaining notes are on the crystal's structure and ground state.", "Without spin–orbit coupling, a narrow gap in r²SCAN+rVV10 of a compound of Sb, Te, Hg or Tl can be too wide as well as too narrow."], "caution": "The crystal's structure or ground state is in some doubt; see the notes after the results.", "structure": {"cell": {"a": 12.235, "b": 3.984, "c": 7.87, "beta": 112.81}, "sites": [["In", "4i", 0.176, 0, 0.1063], ["Sb", "4i", 0.1584, 0, 0.448], ["S", "4i", 0.3891, 0, 0.1122]], "relaxed_in": "r²SCAN+rVV10", "starting_structure": "a calculated one from the Alexandria database"}, "values": {"formation_energy_with_its_atom_put_in_its_element_eV": 2.55, "the_same_with_no_atom_moved_eV": 3.03, "element_as": "orthorhombic S₈ (space group Fddd)", "change_of_net_moment_muB": 0.0}, "ground_state": {"method": "r²SCAN+rVV10", "program": "dft", "energy_above_hull_meV_per_atom": 57, "magnetic_order": "none"}, "notes_on_the_results": {"notes": ["Relaxing moves the nearest atoms: 3 In by between 0.31 Å inwards and 0.02 Å outwards. The only distance that shortens by 0.4 Å or more, to under 3.6 Å, is In–In, from 3.98 to 3.22 Å.", "The crystal's gap in r²SCAN+rVV10 is 1.13 eV, and the vacancy leaves no level deep in it, and no free electrons or holes. Its filled levels lie in the valence band or near it, so any electrons that it frees lie that low, which doesn't rule out a deep donor.", "A learned potential (PET-OMat) gave DFT its first guess, and found no other low minimum by pushing the atoms around this vacancy. From the undistorted crystal, DFT reached the same energy.", "The remaining notes are on the crystal's structure and ground state.", "The crystal lies 57 meV per atom above another structure of this formula, one from our own calculations in space group Pnma."]}, "run_times": {"this_property": ["The learned potential PET-OMat, relaxations of a supercell with a vacancy (59 atoms, 1 defect position): 57 s on 16 vCPUs (AMD EPYC).", "r²SCAN+rVV10 relaxation in a fixed cell, 3 runs (4 k-points): from 32 s (59 atoms, 5 steps) to 37 s (59 atoms, 9 steps) on 16 vCPUs (AMD EPYC), summing to 1.8 min.", "r²SCAN+rVV10 single point, 6 runs (59 atoms): from 17 s (4 k-points) to 33 s (4 k-points, spin-polarised) on 16 vCPUs (AMD EPYC), summing to 2.6 min.", "r²SCAN+rVV10 single point, 2 runs (6 atoms): 7 s (40 k-points) and 11 s (120 k-points) on 4 vCPUs.", "Together these used 87 vCPU-minutes.", "Its runs, timed or not, include those on the perfect crystal, but not any shared ones behind its element's energy."]}}